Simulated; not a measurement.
{"formula": "Na2UZr2Se6", "space_group": "C2/m", "property": "Bader charges", "method": {"name": "r²SCAN+rVV10, with Bader's analysis of the density", "program": "our DFT code", "known_error": "In our tests on over 100 crystals, our DFT code's and VASP's mean charges of an element differed by 0.01 e in the median, and by about 0.3 e at most, in perchlorates, where our DFT code's match a calculation with all the electrons."}, "notes": ["A Bader charge is not an oxidation state: in a salt it's usually smaller, and in an alloy it also counts how the atoms share the space.", "Our own script averages the atoms' charges, and gives any maximum of the density on a bond between two like atoms of a non-metal or metalloid to those atoms.", "Electrons between the atoms, as in an electride, count as an atom's unless the density has a maximum there.", "The values leave out spin–orbit coupling.", "The remaining notes are on the crystal's structure and ground state.", "A partly filled 5f shell has several states in r²SCAN, and a calculation can end in one that is up to 0.1 eV per atom above the lowest, with another gap and another ranking of the magnetic orders. In our tests, r²SCAN's volumes for metals with moments on uranium ran from 4% too small to 7% too large.", "DFT can miss strong correlation in the 5f bands of uranium, so the real states at the Fermi level may be quite different.", "r²SCAN+rVV10 can give a metal moments that are too large, or that the real one lacks, and can choose the wrong order."], "caution": "The crystal's structure or ground state is in some doubt; see the notes after the results.", "structure": {"cell": {"a": 6.756, "b": 11.813, "c": 7.335, "beta": 107.57}, "sites": [["Na", "4g", 0, 0.1617, 0], ["U", "2c", 0, 0, 0.5], ["Zr", "4h", 0, 0.3334, 0.5], ["Se", "4i", 0.2781, 0, 0.2682], ["Se", "8j", 0.2499, 0.1748, 0.7303]], "relaxed_in": "r²SCAN+rVV10", "starting_structure": "a calculated one from the Alexandria database"}, "values": {"mean_charges_e": {"Na": 0.86, "U": 1.83, "Zr": 1.92, "Se": -1.23}, "mean_basin_volumes_Å3": {"Na": 9.3, "U": 21.2, "Zr": 14.2, "Se": 35.0}}, "ground_state": {"method": "r²SCAN+rVV10", "program": "our DFT code", "energy_above_hull_meV_per_atom": 30, "magnetic_order": "antiferromagnetic"}, "notes_on_the_results": {"notes": ["The remaining notes are on the crystal's structure and ground state.", "The ground state's moments on uranium are the spins alone, without the orbital moments that spin–orbit coupling brings. The real moments on uranium, and their order, may be quite different, and in many such metals they vanish."]}, "run_times": {"this_property": ["Our DFT code, r²SCAN+rVV10 single point with Bader charges (22 atoms, 180 k-points, spin-polarised): 2.9 min on 16 vCPUs (Intel Xeon)."]}}